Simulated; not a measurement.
{"formula": "Cs2USe2Br2", "space_group": "I4/mmm", "property": "altermagnetism and spin splitting", "method": {"name": "r²SCAN+rVV10", "program": "dft", "known_error": "Its classing of a given order agreed with a second analysis for all 137 antiferromagnets in our tests, so it is as sure as the calculated order and structure."}, "notes": ["In the calculated order, spins are opposed in all of the U–U pairs at 5.52 Å and in none at 7.81 Å. The real crystal's pattern can be another.", "The values leave out spin–orbit coupling.", "The remaining notes are on the crystal's structure and ground state.", "A partly filled 5f shell has several states in r²SCAN, and a calculation can end in one that is up to 0.1 eV per atom above the lowest, with another gap and another ranking of the magnetic orders.", "The moments on uranium are the spins alone, without the orbital moment, which opposes the spin and is usually as large or larger. The real moments on uranium, and their order, may be quite different, or they may vanish.", "r²SCAN puts the filled 5f levels of uranium too high and the empty ones too low, so the real gap may be much wider than r²SCAN's.", "r²SCAN+rVV10 can choose the wrong magnetic order, or give one to a crystal that really has none."], "structure": {"cell": {"a": 5.521, "c": 18.115}, "sites": [["Cs", "4e", 0, 0, 0.3605], ["U", "2a", 0, 0, 0], ["Se", "4c", 0, 0.5, 0], ["Br", "4e", 0, 0, 0.1612]], "relaxed_in": "r²SCAN+rVV10", "starting_structure": "a calculated one from the Alexandria database"}, "values": {"is_altermagnet": false, "largest_spin_moment_within_a_sphere_μB": 2.01}, "ground_state": {"method": "r²SCAN+rVV10", "program": "dft", "energy_above_hull_meV_per_atom": 48, "magnetic_order": "antiferromagnetic"}, "notes_on_the_results": {"notes": ["It isn't an altermagnet, since a translation takes one spin's atoms to the other's, which makes the two spins' bands the same at every k-point. None of the orders that were searched is one."]}}